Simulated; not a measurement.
{"formula": "Sr4Ni3O9", "space_group": "P321", "property": "refractive index and optical absorption", "method": {"name": "r²SCAN+U by independent particles, moved to HSE06's gap, without excitons, local fields, phonons or spin–orbit coupling", "program": "dft", "known_error": "We have no test on magnets, and in our tests on 54 other crystals with direct gaps over 1.2 eV, it missed the refractive index measured below the gap by 3% on average."}, "notes": ["In a magnet one shift for all transitions is crude, and those within an ion's own shell, which colour many such crystals, are missing.", "The onsets share the error of HSE06's gap. In our tests on 44 magnetic insulators of 3d metals, HSE06 missed the measured gap, mostly an edge of absorption, by 0.7 eV on average, and was usually too wide.", "Coordinates of k are in the reciprocal axes of the conventional cell.", "The remaining notes are on the crystal's structure and ground state.", "In our tests on oxides of divalent Mn or Ni, the gap in r²SCAN with a U was mostly too narrow, by up to 1.8 eV.", "r²SCAN+U can choose the wrong magnetic order, or give one to a crystal that really has none."], "caution": "The crystal's structure or ground state is in some doubt; see the notes after the results.", "structure": {"cell": {"a": 9.453, "c": 7.771}, "sites": [["Sr", "3e", 0.3601, 0, 0], ["Sr", "3f", 0.3323, 0, 0.5], ["Sr", "6g", 0.0245, 0.6923, 0.2497], ["Ni", "1a", 0, 0, 0], ["Ni", "2c", 0, 0, 0.3407], ["Ni", "2d", "1/3", "2/3", 0.0966], ["Ni", "2d", "1/3", "2/3", 0.417], ["Ni", "2d", "1/3", "2/3", 0.7467], ["O", "3f", 0.8499, 0, 0.5], ["O", "6g", 0.0134, 0.165, 0.8005], ["O", "6g", 0.1731, 0.5197, 0.2572], ["O", "6g", 0.1818, 0.6733, 0.559], ["O", "6g", 0.1834, 0.6832, 0.9581]], "relaxed_in": "r²SCAN+U (U = 2.4 eV on Ni)", "starting_structure": "a calculated one from the Materials Project"}, "values": {"refractive_index_at_long_wavelengths": 2.23, "electronic_permittivity": 4.98, "refractive_index_at_589_nm": 2.38, "refractive_index_at_589_nm_by_polarisation": {"across c": 2.31, "along c": 2.51}, "birefringence_at_long_wavelengths": 0.151, "birefringence_at_589_nm": 0.199, "abbe_number": 8.9, "onset_of_direct_absorption_at_1_per_μm_eV": 2.89, "onset_above_band_gap_eV": 0.12, "onset_of_direct_absorption_at_10_per_μm_eV": 3.16, "direct_absorption_at_589_nm_per_μm": 0, "efficiency_of_an_ideal_solar_cell_0.5_μm_thick_by_direct_absorption_percent": 5.7}, "ground_state": {"method": "r²SCAN+U", "program": "dft", "energy_above_hull_meV_per_atom": 0, "magnetic_order": "ferrimagnetic", "kind_of_order_is_decided_in_this_method": false}, "notes_on_the_results": {"notes": ["Every transition is moved up by 1.15 eV, which makes the least direct gap 2.85 eV, as in HSE06. The band gap in HSE06 is 2.77 eV, and without a phonon or the flip of a spin nothing is absorbed between the two.", "The transition across r²SCAN+U's least direct gap, at a point near k = (0, 0, 0.17), is weak: its Kane energy 2|p|²/m is 0.01 eV, as a mean over polarisations (0.00 across c and 0.03 along c). That is summed over the 4 transitions within about 0.03 eV of the lowest. The first transition at that point whose mean Kane energy is 1 eV or more lies 1.26 eV higher.", "The polarisations' onsets lie close together: their spread, from where one reaches 1 per μm to where all do, is 0.01 eV.", "Up to 10 eV, the mean ε₂, smoothed, has peaks of 7.8 at 4.1 eV and 6.5 at 5.9 eV.", "Sunlight (AM1.5G) offers 3.3 mA/cm² above the band gap of 2.77 eV, of which a film 500 nm thick on a mirror, with no reflection at its front, absorbs 2.5 by direct transitions. With only the radiative loss of a perfect absorber with that gap, a film's efficiency would be 5.7%.", "The remaining notes are on the crystal's structure and ground state.", "The magnetic order is undecided, since the lowest states are too close to rank with confidence."]}, "run_times": {"this_property": ["HSE06 single point with band energies (48 atoms, 18 k-points, bands at 8 k-points, spin-polarised): 5.8 min on 32 vCPUs (AMD EPYC).", "r²SCAN+U single point with independent-particle optics, 2 runs (48 atoms, 72 k-points, spin-polarised): 7.8 min (1 k-point for the optics, 171 empty bands) and 1.8 h (238 empty bands) on 16 vCPUs.", "Together these used 33 vCPU-hours."]}}